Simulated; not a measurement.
{"case": "Ga in place of In at the interface of Au(001) on InP(001)", "method": "The results below are calculated by density functional theory, and not measured. Each follows the name of its functional. The learned potential PET-MAD relaxed 54 starting structures. From its lowest, r²SCAN in our DFT code (PAW, 500 eV, Gaussian smearing of 0.1 eV) relaxed 4 to 0.02 eV/Å on a shifted 3×3 k-mesh, and gave the listed sites' values on 5×5. The slab has a dipole correction. Its two ends are held, at the distance that PET-MAD's relaxation or else the clean cell gave, unless r²SCAN's stress across it was over 0.3 GPa and so reset that. HSE06, also in our DFT code, ran on the whole cell at r²SCAN's structures. Its value is its difference from r²SCAN on 3×3, added to r²SCAN's. Taking that on 2×2 instead moves the energies and shifts that are given by up to 0.01 eV. For 2 of HSE06's sites our DFT code warned that a state with a gap or unpaired electrons might lie lower, which wasn't pursued. Band edges are the bulk crystal's in the same functional, placed in the cell by the potential at its atoms. For the lower density, only each region's lowest site, and any undistorted rival of a distorted one, were relaxed again by r²SCAN in a wider cell, with spin where they had it and values on 3×3. The meshes leave a change of under about 0.03 eV between the densities unresolved. A site has spin only where a moment is given. Nothing has spin–orbit coupling.", "check_against_measurements": "Too few measurements were found to check this method on compounds: r²SCAN missed 5 measured shifts of the barrier, all but one by hydrogen at an unknown density, by 0.06 eV (root mean square), against 0.14 eV for guessing no change. At contacts on Si and Ge the same method failed its checks of both segregation energies and shifts. No measurement tested a segregation or partition energy at a contact on a compound, which site is lowest, the barriers themselves, or any value in HSE06 or at the lower density.", "numerical_checks": "In 24 cases at contacts, r²SCAN single points in VASP came within 0.08 eV of our DFT code's for one segregation energy each and any shift, and a finer k-mesh moved those by up to 0.04 eV. A longer search found no lower site for that energy but for a form of Se in Si that only a dense sheet can take. A slab thinner by a fifth moved four dopants' energies at one contact by up to 0.07 eV from the semiconductor's interior and 0.13 eV from the metal's.", "limits": "This is one ordered interface at 0 K, with one dopant atom in each cell. It has no steps, dislocations, vacancies, clusters or second phases, which can dominate a real sample, and nothing tests whether so much of the dopant would dissolve.", "interface": "Calculated figures here are r²SCAN's, unless another method is named. Au (fcc, space group Fm-3m, with a = 4.12 Å before straining) is laid with its (001) face on InP(001), and its [1 0 0] direction along the semiconductor's [1 1 0]. The semiconductor has r²SCAN's own lattice, and the contact is strained to fit it, by +1.3% both along that direction and across it. This orientation was picked because it fits a small cell, and needn't be the one in which a real film grows. The InP ends in a plane of 4 In. The next plane has 8 Au, and the one over it 8 Au. The bonds from the semiconductor to the contact, up to 1.2 times the sum of the covalent radii, are 16 In–Au of 2.78 to 2.93 Å. The slab has 28 Å of the semiconductor under 14 Å of the contact. The contact's far face is held on the strained crystal's sites, and is bare. Hydrogen closes 6 of the 8 bonds of the semiconductor's far face, and lone pairs fill the rest. The learned potential PET-MAD searched over where each crystal ends and how the two lie, with single atoms of Au added or removed, and r²SCAN relaxed 10 of its lowest structures. The lowest of those was taken, with chemical potentials in the middle of their range. Short anneals with that potential then found no lower arrangement of the same atoms. The search may have missed a lower structure, and kept only abrupt ones, so any mixing or further reaction of the two crystals is left out. The structure wasn't compared with a measured one.", "definitions": "The segregation energy is that of the cell with Ga on the lowest site found at the interface, less that with it on the lowest found in one side's interior, both in place of In. It is negative where the dopant prefers the interface, which reaches from about 4.2 Å under the boundary to 4.1 Å over it. The boundary is the height at which InP, below, meets Au. The energies in sites count from that lowest site at the interface. Every cell is neutral and has one dopant, so in an interior too the dopants form a sheet. Its carriers can pass to the other side, 1 to 2 nm away, so that reference isn't a bulk crystal's at a set Fermi level. The shift is the doped cell's barrier for electrons less the clean cell's, from the electrostatic potential at the deep atoms of each side, so that it includes any band bending in the first 1 to 2 nm. The barrier for holes changes by as much the other way. A barrier lies between the Fermi level and a band edge of bulk InP, and is negative where the Fermi level is in that band. It wasn't tried in place of P or Au or as an interstitial, where it may lie lower.", "dopant_density_in_1e14_per_cm2": 1.43, "segregation_energy_eV": {"from the interior of InP": {"r2SCAN": -0.01, "HSE06": -0.01}}, "electron_barrier_shift_eV": {"r2SCAN": -0.01, "HSE06": -0.01}, "lowest_site_at_the_interface": {"relaxed_in": "r2SCAN", "place": "the third atomic layer of InP", "sort": "in place of In", "height_over_the_boundary_A": -4.0, "neighbours": "4 P at 2.41 Å", "replaces_atom": 72}, "barriers_eV": {"r2SCAN": {"clean": {"for electrons": 0.35, "for holes": 0.68}, "doped": {"for electrons": 0.34, "for holes": 0.69}}, "HSE06": {"clean": {"for electrons": 0.46, "for holes": 0.89}, "doped": {"for electrons": 0.45, "for holes": 0.9}}}, "at_a_lower_density_in_r2SCAN": {"dopant_density_in_1e14_per_cm2": 0.72, "segregation_energy_eV": {"from the interior of InP": -0.01}, "electron_barrier_shift_eV": 0.0, "neighbours_at_the_interface": "4 P at 2.40 Å"}, "sites": [{"relaxed_in": "r2SCAN", "place": "the interior of InP", "sort": "in place of In", "height_over_the_boundary_A": -15.8, "neighbours": "4 P at 2.41 Å", "replaces_atom": 37, "counts_as_the_interface": false, "energy_eV": {"r2SCAN": 0.01, "HSE06": 0.01}}, {"relaxed_in": "r2SCAN", "place": "the seventh atomic layer of InP", "sort": "in place of In", "height_over_the_boundary_A": -9.9, "neighbours": "4 P at 2.41 Å", "replaces_atom": 41, "counts_as_the_interface": false, "energy_eV": {"r2SCAN": 0.01}}, {"relaxed_in": "r2SCAN", "place": "the third atomic layer of InP", "sort": "in place of In", "height_over_the_boundary_A": -4.0, "neighbours": "4 P at 2.41 Å", "replaces_atom": 72, "counts_as_the_interface": true, "energy_eV": {"r2SCAN": 0.0, "HSE06": 0.0}, "electron_barrier_shift_eV": {"r2SCAN": -0.01, "HSE06": -0.01}}, {"relaxed_in": "r2SCAN", "place": "the first atomic layer of InP", "sort": "in place of In", "height_over_the_boundary_A": -0.9, "neighbours": "2 P at 2.46 Å and 4 Au at 2.61 to 2.84 Å", "replaces_atom": 74, "counts_as_the_interface": true, "energy_eV": {"r2SCAN": 0.32}, "electron_barrier_shift_eV": {"r2SCAN": -0.02}}], "change_in_an_electrons_potential_energy": {"about": "In r²SCAN, with the dopant on that lowest site: the median over the other atoms in slices of 4 Å, against the deep atoms of InP.", "height_over_the_boundary_A": [-29, -26, -22, -18, -14, -10, -6, -2, 2, 6, 10, 14], "eV": [0.0, 0.0, 0.0, 0.0, 0.0, 0.01, 0.0, 0.01, 0.01, 0.01, 0.01, 0.01]}, "structures": {"about": "Cartesian positions in Å, both relaxed in r²SCAN. The doped one has the lowest site at the interface, and began from PET-MAD's relaxed structure. Atoms count from 1.", "cell": [[8.3535, 0.0, 0.0], [0.0, 8.3535, 0.0], [0.0, 0.0, 58.1638]], "boundary_z": 36.5, "held_atoms": [1, 2, 8, 9, 15, 16, 22, 23, 29, 30, 31, 32, 33, 34, 114, 115, 119, 120, 124, 125, 129, 130, 134, 135, 139, 140, 144, 145, 149, 150], "clean": ["P 4.171 6.384 7.728", "In 6.073 2.080 9.005", "P 6.258 4.172 10.475", "In 8.348 0.027 11.955", "P 8.349 2.090 13.452", "In 2.071 6.266 14.910", "P 2.084 0.001 16.388", "P 4.171 1.966 7.344", "In 6.446 6.257 9.005", "P 6.262 8.349 10.475", "In 8.348 4.154 11.955", "P 8.349 6.267 13.412", "In 2.096 2.089 14.910", "P 2.084 4.177 16.387", "P 8.348 6.140 7.344", "In 2.270 2.080 9.005", "P 2.085 4.172 10.475", "In 4.172 8.331 11.954", "P 4.172 2.090 13.412", "In 6.273 6.266 14.910", "P 6.261 0.001 16.388", "P 8.348 2.206 7.728", "In 1.896 6.257 9.005", "P 2.082 8.349 10.475", "In 4.172 4.204 11.955", "P 4.172 6.267 13.452", "In 6.248 2.089 14.910", "P 6.261 4.177 16.388", "H 4.171 7.615 7.033", "H 4.171 5.523 6.611", "H 4.171 3.371 7.124", "H 8.348 7.545 7.121", "H 8.348 3.435 7.030", "H 8.348 1.341 6.614", "In 4.173 4.180 17.865", "P 4.173 6.265 19.346", "In 6.260 2.088 20.821", "P 6.262 4.176 22.299", "In 8.350 -0.001 23.777", "P 8.350 2.087 25.255", "In 2.085 6.263 26.733", "P 2.086 -0.002 28.211", "In 4.174 4.174 29.689", "In 4.173 8.350 17.865", "P 4.173 2.088 19.341", "In 6.263 6.264 20.821", "P 6.262 -0.001 22.299", "In 8.350 4.175 23.777", "P 8.350 6.264 25.255", "In 2.086 2.086 26.733", "P 2.086 4.175 28.211", "In 4.174 -0.003 29.689", "In 8.349 4.174 17.865", "P 8.350 6.265 19.341", "In 2.086 2.088 20.821", "P 2.085 4.176 22.299", "In 4.173 -0.002 23.777", "P 4.174 2.087 25.255", "In 6.262 6.263 26.733", "P 6.262 -0.002 28.211", "In 8.351 4.174 29.689", "In 8.349 0.003 17.865", "P 8.350 2.088 19.346", "In 2.083 6.264 20.821", "P 2.085 -0.001 22.299", "In 4.173 4.176 23.777", "P 4.174 6.264 25.255", "In 6.262 2.086 26.733", "P 6.262 4.175 28.211", "In 8.351 -0.003 29.689", "P 8.351 6.262 31.167", "In 2.086 2.085 32.646", "P 2.086 4.173 34.131", "In 4.175 8.349 35.672", "P 4.174 6.262 31.167", "In 6.263 2.085 32.646", "P 6.263 4.174 34.131", "In 8.351 8.350 35.672", "Au 2.087 8.349 37.694", "Au -0.001 8.348 39.647", "Au 6.264 8.348 41.641", "Au -0.001 2.084 37.509", "Au 6.264 2.083 39.666", "Au 4.176 2.083 41.650", "Au 6.264 8.349 37.694", "Au 4.176 8.348 39.647", "Au 2.088 8.348 41.641", "Au 4.175 2.084 37.509", "Au 2.087 2.083 39.666", "Au -0.001 2.083 41.650", "P 8.351 2.086 31.167", "In 2.086 6.262 32.646", "P 2.086 8.350 34.131", "In 4.175 4.173 35.672", "P 4.174 2.086 31.167", "In 6.263 6.262 32.646", "P 6.263 8.350 34.131", "In 8.352 4.173 35.672", "Au 2.087 4.172 37.694", "Au -0.001 4.172 39.647", "Au 6.264 4.171 41.641", "Au -0.001 6.261 37.509", "Au 6.264 6.260 39.666", "Au 4.176 6.259 41.650", "Au 6.264 4.172 37.694", "Au 4.176 4.172 39.647", "Au 2.088 4.171 41.641", "Au 4.175 6.261 37.509", "Au 2.087 6.260 39.666", "Au -0.001 6.259 41.650", "Au 2.088 2.082 43.654", "Au 0.000 2.081 45.658", "Au 6.265 2.080 47.652", "Au 4.174 2.080 49.652", "Au 2.064 2.080 51.664", "Au 0.000 8.347 43.646", "Au 6.265 8.346 45.652", "Au 4.177 8.346 47.648", "Au 2.086 8.345 49.652", "Au 8.330 8.345 51.664", "Au 2.088 6.259 43.654", "Au 0.000 6.258 45.658", "Au 6.265 6.257 47.652", "Au 4.174 6.256 49.652", "Au 2.064 6.256 51.664", "Au 0.000 4.170 43.646", "Au 6.265 4.170 45.652", "Au 4.177 4.169 47.648", "Au 2.086 4.168 49.652", "Au 8.330 4.168 51.664", "Au 6.265 2.082 43.654", "Au 4.177 2.081 45.658", "Au 2.088 2.080 47.652", "Au 8.351 2.080 49.652", "Au 6.241 2.080 51.664", "Au 4.176 8.347 43.646", "Au 2.089 8.346 45.652", "Au 0.000 8.346 47.648", "Au 6.262 8.345 49.652", "Au 4.153 8.345 51.664", "Au 6.265 6.259 43.654", "Au 4.177 6.258 45.658", "Au 2.088 6.257 47.652", "Au 8.351 6.256 49.652", "Au 6.241 6.256 51.664", "Au 4.176 4.170 43.646", "Au 2.089 4.170 45.652", "Au 0.000 4.169 47.648", "Au 6.262 4.168 49.652", "Au 4.153 4.168 51.664"], "doped": ["P 4.171 6.384 7.868", "In 6.073 2.080 9.145", "P 6.258 4.172 10.614", "In 8.348 0.026 12.093", "P 8.348 2.090 13.588", "In 2.071 6.265 15.045", "P 2.083 0.001 16.521", "P 4.171 1.966 7.483", "In 6.446 6.257 9.145", "P 6.261 8.349 10.614", "In 8.348 4.154 12.092", "P 8.348 6.267 13.550", "In 2.095 2.089 15.044", "P 2.083 4.176 16.521", "P 8.348 6.140 7.483", "In 2.270 2.080 9.145", "P 2.085 4.172 10.614", "In 4.172 8.331 12.092", "P 4.172 2.090 13.549", "In 6.272 6.265 15.047", "P 6.260 0.001 16.524", "P 8.348 2.206 7.868", "In 1.896 6.257 9.145", "P 2.081 8.349 10.614", "In 4.172 4.203 12.093", "P 4.172 6.267 13.589", "In 6.247 2.089 15.045", "P 6.260 4.176 16.524", "H 4.171 7.615 7.173", "H 4.171 5.523 6.751", "H 4.171 3.371 7.264", "H 8.348 7.545 7.261", "H 8.348 3.435 7.169", "H 8.348 1.341 6.754", "In 4.170 4.178 17.999", "P 4.170 6.264 19.477", "In 6.258 2.087 20.952", "P 6.259 4.177 22.426", "In 8.343 -0.007 23.908", "P 8.344 2.085 25.377", "In 2.083 6.261 26.850", "P 2.083 -0.001 28.317", "In 4.150 4.150 29.817", "In 4.170 8.351 17.999", "P 4.169 2.087 19.476", "In 6.261 6.263 20.948", "P 6.259 -0.004 22.426", "In 8.343 4.178 23.908", "P 8.335 6.262 25.394", "In 2.083 2.084 26.843", "P 2.083 4.169 28.317", "In 4.151 0.017 29.817", "In 8.349 4.172 17.999", "P 8.349 6.264 19.472", "In 2.084 2.087 20.961", "P 2.083 4.179 22.436", "In 4.176 -0.008 23.908", "P 4.176 2.085 25.376", "In 6.260 6.261 26.900", "P 6.259 0.017 28.362", "In 8.369 4.149 29.817", "In 8.349 0.003 17.999", "P 8.350 2.087 19.481", "In 2.081 6.263 20.954", "P 2.083 -0.006 22.436", "In 4.176 4.179 23.908", "P 4.184 6.262 25.395", "In 6.260 2.085 26.857", "P 6.260 4.152 28.362", "In 8.369 0.016 29.816", "P 8.347 6.260 31.253", "Ga 2.083 2.082 32.690", "P 2.083 4.053 34.073", "In 4.135 8.384 35.674", "P 4.171 6.260 31.253", "In 6.260 2.083 32.719", "P 6.260 4.170 34.193", "In 8.384 8.384 35.673", "Au 2.083 8.331 37.695", "Au -0.003 8.338 39.645", "Au 6.261 8.343 41.637", "Au -0.014 2.080 37.538", "Au 6.260 2.078 39.660", "Au 4.177 2.079 41.646", "Au 6.260 8.328 37.692", "Au 4.170 8.338 39.645", "Au 2.084 8.347 41.641", "Au 4.181 2.080 37.537", "Au 2.083 2.080 39.666", "Au -0.009 2.079 41.646", "P 8.446 2.082 31.336", "In 2.082 6.259 32.718", "P 2.083 8.464 34.073", "In 4.136 4.131 35.674", "P 4.074 2.083 31.336", "In 6.259 6.260 32.721", "P 6.259 8.349 34.193", "In 8.384 4.130 35.673", "Au 2.083 4.183 37.695", "Au -0.003 4.174 39.645", "Au 6.261 4.167 41.637", "Au 0.001 6.257 37.478", "Au 6.260 6.255 39.654", "Au 4.179 6.256 41.651", "Au 6.260 4.182 37.692", "Au 4.170 4.174 39.645", "Au 2.084 4.165 41.641", "Au 4.165 6.257 37.478", "Au 2.084 6.256 39.679", "Au -0.011 6.256 41.651", "Au 2.085 2.079 43.653", "Au -0.003 2.079 45.657", "Au 6.264 2.080 47.652", "Au 4.174 2.080 49.652", "Au 2.064 2.080 51.664", "Au -0.002 8.345 43.645", "Au 6.263 8.345 45.650", "Au 4.177 8.345 47.648", "Au 2.086 8.345 49.652", "Au 8.330 8.345 51.664", "Au 2.085 6.256 43.651", "Au -0.002 6.256 45.657", "Au 6.264 6.256 47.652", "Au 4.174 6.257 49.652", "Au 2.064 6.257 51.664", "Au -0.002 4.167 43.645", "Au 6.264 4.167 45.650", "Au 4.177 4.168 47.648", "Au 2.086 4.168 49.652", "Au 8.330 4.168 51.664", "Au 6.262 2.079 43.651", "Au 4.176 2.079 45.657", "Au 2.088 2.080 47.651", "Au 8.351 2.080 49.652", "Au 6.241 2.080 51.664", "Au 4.173 8.345 43.645", "Au 2.087 8.344 45.652", "Au -0.001 8.345 47.648", "Au 6.262 8.345 49.652", "Au 4.153 8.345 51.664", "Au 6.262 6.256 43.654", "Au 4.176 6.256 45.656", "Au 2.088 6.256 47.651", "Au 8.351 6.257 49.652", "Au 6.241 6.257 51.664", "Au 4.173 4.167 43.645", "Au 2.087 4.168 45.652", "Au -0.001 4.168 47.648", "Au 6.262 4.168 49.652", "Au 4.153 4.168 51.664"]}, "run_times": ["r²SCAN relaxation in our DFT code, 6 runs (150 atoms): 422 to 566 s each on 16 vCPUs (AMD EPYC).", "search of the dopant's sites with the learned potential PET-MAD (150 atoms): 159 s on 16 vCPUs (AMD EPYC).", "r²SCAN single point in our DFT code, 6 runs (150 to 300 atoms): 294 to 676 s each on 32 vCPUs (AMD EPYC).", "r²SCAN single point in our DFT code, 11 runs (150 atoms): 124 to 877 s each on 16 vCPUs (AMD EPYC).", "HSE06 single point in our DFT code, 3 runs (150 atoms): 650 to 855 s each on 60 vCPUs (Intel Xeon).", "HSE06 single point in our DFT code, 3 runs (150 atoms): 270 to 302 s each on 32 vCPUs (AMD EPYC).", "r²SCAN relaxation in our DFT code, 6 runs (300 atoms): 415 to 665 s each on 32 vCPUs (AMD EPYC).", "r²SCAN band edges of a bulk crystal in our DFT code, 2 runs (2 atoms): 6 to 7 s each on 16 vCPUs (AMD EPYC).", "HSE06 band edges of a bulk crystal in our DFT code (2 atoms): 11 s on 16 vCPUs (AMD EPYC)."]}